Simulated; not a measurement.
{"formula": "Tl2YNpSe4", "space_group": "P2/m", "property": "Mössbauer parameters", "of": {"nucleus": "237Np"}, "method": {"name": "r²SCAN+rVV10", "program": "dft", "known_error": "In our tests its isomer shifts missed 6 measured ones by 6 mm/s on average, of a range of 92."}, "notes": ["The parameters are for atoms at rest. They are calculated with harder PAW data than usual. Velocities are for the γ ray of 59.54 keV. The coupling is eQVzz, for the ground level's tabulated quadrupole moment Q of +3886 mb (Stone, IAEA, INDC(NDS)-0833, 2021).", "The isomer shift is against NpAl₂, from the density at the nucleus by a straight line that is fitted to the measured shifts of 6 sites. So few sites, of which only one is in a metal, make the known error itself unsure. The one of Np(VI) was missed by 16 mm/s when it was left out of the fit. We haven't compared this nucleus's calculated couplings with measured ones.", "Spin–orbit coupling is left out, which can move the gradients at and beside Tl and Np. In our tests it moved some heavy elements' by next to nothing, and Bi's in Bi₂Se₃ by over half.", "The gradients are those of the magnetic state, whose order, uneven filling of the orbitals or slight distortion can give a site a gradient or an asymmetry that the structure's symmetry forbids.", "The remaining notes are on the crystal's structure and ground state.", "A partly filled 5f shell has several states in r²SCAN, and a calculation can end in one that is up to 0.1 eV per atom above the lowest, with another gap and another ranking of the magnetic orders.", "The ground state's moments on neptunium are the spins alone, without the orbital moments that spin–orbit coupling brings. The real moments on neptunium, and their order, may be quite different, or they may vanish.", "r²SCAN puts the filled 5f levels of neptunium too high and the empty ones too low, so the real gap may be much wider than r²SCAN's.", "With spin–orbit coupling a gap in r²SCAN+rVV10 is usually too narrow, so it needn't be nearer the real one than the gap without.", "r²SCAN+rVV10 can choose the wrong magnetic order, or give one to a crystal that really has none."], "values": {"sites": {"Np": {"isomer_shift_mm_per_s": 22, "quadrupole_coupling_mm_per_s": null}}}, "structure": {"cell": {"a": 7.291, "b": 4.202, "c": 8.03, "beta": 107.56}, "sites": [["Tl", "1a", 0, 0, 0], ["Tl", "1e", 0.5, 0.5, 0], ["Y", "1f", 0, 0.5, 0.5], ["Np", "1g", 0.5, 0, 0.5], ["Se", "2m", 0.2301, 0, 0.707], ["Se", "2n", 0.2575, 0.5, 0.2908]], "relaxed_in": "r²SCAN+rVV10", "starting_structure": "a calculated one from the Alexandria database"}, "ground_state": {"method": "r²SCAN+rVV10", "program": "dft", "energy_above_hull_meV_per_atom": 3, "magnetic_order": "antiferromagnetic"}, "notes_on_the_results": {"notes": ["At Np the calculation gives a quadrupole coupling eQVzz of +20.67 mm/s, from Vzz = +10.6 at 60° to its shortest bond (to Se) and η = 0.16, with Vzz in 10²¹ V/m².", "No quadrupole coupling is given as a value, since the f shell may be partly filled, and this calculation can't be relied on for which of its orbitals are filled.", "No hyperfine field is given, since at Np it usually comes mostly from the 5f electrons' orbital moment, which needs spin–orbit coupling."]}, "run_times": {"this_property": ["r²SCAN+rVV10 single point with electric field gradients, with its SCF unconverged (16 atoms, 84 k-points, spin-polarised, 800 eV cutoff): 17 min on 16 vCPUs (Intel Xeon).", "r²SCAN+rVV10 single point with electric field gradients (16 atoms, 84 k-points, spin-polarised, 800 eV cutoff): 5.2 min on 16 vCPUs (Intel Xeon).", "Together these used 6.0 vCPU-hours."]}}